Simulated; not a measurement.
{"formula": "Li8N2Te", "space_group": "I4_1md", "property": "self-trapping of a carrier as a small polaron", "of": {"carrier": "electron"}, "method": {"name": "r²SCAN supercell at one k-point, searched from several distortions in PBEsol, with the carrier's self-interaction avoided by taking its energy from an orbital of the distorted, neutral cell and its forces from a run with a twentieth of it", "program": "VASP 6.6.1, with our DFT code for the permittivities", "known_error": "In 34 cases in oxides and halides, of which only three were free holes, it agreed with measurement on whether a carrier traps itself."}, "notes": ["A starting distortion around a single atom was calculated for Li, and for no other element. A lower state may have been missed, since the starting structures covered three of the four sites of Li.", "Only a few of the crystal's bonds and sites were distorted, so a trap elsewhere isn't ruled out.", "The values leave out spin–orbit coupling.", "The remaining notes are on the crystal's structure and ground state.", "The gap in r²SCAN is typically 20 to 30% too narrow, by our tests."], "values": {"trapping_energy_eV": 0.0}, "structure": {"cell": {"a": 7.167, "c": 10.191}, "sites": [["Li", "4a", 0, 0, 0], ["Li", "4a", 0, 0, 0.4178], ["Li", "8b", 0, 0.1542, 0.1845], ["Li", "16c", 0.1861, 0.2456, 0.5476], ["N", "8b", 0, 0.269, 0.3759], ["Te", "4a", 0, 0, 0.7296]], "relaxed_in": "r²SCAN", "starting_structure": "a calculated one from the Materials Project"}, "ground_state": {"method": "r²SCAN", "program": "our DFT code", "energy_above_hull_meV_per_atom": 0, "magnetic_order": "none"}, "notes_on_the_results": {"notes": ["The supercell has 88 atoms, and its images lie 10.1 Å apart. In that cell, at one mean-value k-point, away from Γ, VASP relaxed four starting distortions with PBEsol, in which none bound the electron, and then the likeliest of them with r²SCAN. In r²SCAN, at that k-point, the undistorted cell's lowest empty orbital is 72% on Li, 20% on Te and 8% on N, counting only what lies within spheres about the atoms, which would miss much of it if it is s-like.", "No self-trapped electron was found. From the likeliest starting structure it spread too far to count as localised in both functionals, even when the forces that it exerts on the atoms were artificially increased. So the trapping energy is given as 0. A large polaron, wider than the cell, isn't ruled out."]}, "run_times": {"this_property": ["Our DFT code, r²SCAN single point (22 atoms, 75 k-points): 12 s on 4 vCPUs (AMD EPYC).", "Our DFT code, r²SCAN DFPT Γ-point phonons, permittivity and Born charges with their ground state (22 atoms, 75 k-points, further k-points of its own for the field's response): 39 s on 16 vCPUs (AMD EPYC).", "pydefect, finite-size charge corrections: 3 s on 4 vCPUs (AMD EPYC)."]}}